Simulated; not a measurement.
{"formula": "ScPO4", "space_group": "I4_1/amd", "property": "point defect", "of": {"defect": "Cl on O's site"}, "method": {"name": "r²SCAN supercell at one k-point, searched from several starting structures in PBEsol, corrected for its size, and set against HSE06's band edges", "program": "VASP 6.6.1, with our DFT code for the band edges and the permittivity, and pydefect 0.10.1 for the correction"}, "notes": ["Charges from +1 to −1 were calculated, in a supercell of 96 atoms whose images lie 11.0 Å apart. There, at one mean-value k-point, away from Γ, VASP relaxed eleven defect structures with PBEsol, and then, with r²SCAN, the best at each charge that the defect held. A relaxation stops, often at its first step in the second functional, once it is predicted to gain under 4 meV more in the first or 8 meV in the second, and that gain is counted. One that runs out of steps may have up to 50 meV left. The size correction (after Kumagai and Oba) uses a static permittivity of 10.2 to 12.7 by axis.", "The remaining notes are on the crystal's structure and ground state.", "The gap in r²SCAN is typically 20 to 30% too narrow, by our tests."], "caution": "Some of these results are doubtful; see the notes after them.", "values": {"host_band_gap_eV": 6.7, "stable_charges": [1, -1], "transition_levels": [{"charges": "+1/-1", "above_valence_band_eV": 4.4, "below_conduction_band_eV": 2.3}], "formation_energy_with_fermi_level_at_valence_band_top_eV": {"+1": -0.47, "0": 4.49, "-1": 8.33}, "formation_energy_with_fermi_level_in_mid_gap_eV": 2.88, "growth_for_these_energies": {"favours_the_defect": "most", "chemical_potentials_from_elements_at_0_K_eV": {"Cl": -1.2, "O": -3.2}, "in_equilibrium_with": ["Cl₂ gas at 1000 K and 1 bar", "elemental P", "solid ScCl₃ from the Materials Project"]}}, "structure": {"origin_choice": 2, "cell": {"a": 6.591, "c": 5.793}, "sites": [["Sc", "4a", 0, 0.75, 0.125], ["P", "4b", 0, 0.25, 0.375], ["O", "16h", 0, 0.0698, 0.2065]], "relaxed_in": "r²SCAN", "starting_structure": "a measured one from the Crystallography Open Database"}, "ground_state": {"method": "r²SCAN", "program": "our DFT code", "energy_above_hull_meV_per_atom": 0, "magnetic_order": "none"}, "notes_on_the_results": {"notes": ["Aligned by the mean electrostatic potential, HSE06's valence-band top lies 0.81 eV below r²SCAN's, and its conduction-band bottom 0.65 eV above r²SCAN's, whose gap is 5.24 eV with the supercell's settings. Unless it is said below, a deep level stays put while those edges move, so its depth changes by that edge's shift.", "The level (+1/−1) takes more than one electron at once (negative U), and there the charge 0 lies 0.56 eV higher.", "At a charge of +1, it has 1 P at 1.98 Å and 2 Sc at 2.43 to 2.50 Å, where O had 1 P at 1.54 Å and 2 Sc at 2.16 to 2.26 Å. At a charge of −1, it has 2 Sc at 2.33 to 2.45 Å, 6 O at 2.62 to 2.81 Å and 1 P at 2.75 Å, where O had 1 P at 1.54 Å, 2 Sc at 2.16 to 2.26 Å and 6 O at 2.38 to 2.82 Å, and one P atom has moved 1.2 Å away from the defect's site.", "Cl₂ and O₂ are taken as no richer than at 1000 K and 1 bar, and all else is at 0 K. With the Fermi level less than 0.47 eV above the valence-band top its energy is below zero, so it would form until it had pushed the Fermi level back. The supercell's shape and volume were held, and the strain around this Cl reaches its images, so the formation energies may be too high or too low.", "Only the nearest neighbours are listed, so longer bonds may be left out. HSE06 often makes so wide a gap too narrow, by a few tenths of an eV or, in the widest, by over 2 eV, so levels may lie further from one edge or both than is given, and one just inside the true gap may be missed. The edges' error also passes into the formation energies of charged states, and of those with a shallow or localised carrier."], "on_the_method": {"known_error": "Twenty donors' levels were 0.15 eV from measured ones on average, but the seven deeper than 0.1 eV were 0.4 off and the worst 1.4; formation energies were 0.5 eV off for Schottky and Frenkel pairs, nearly all in halides, and a like calculation of neutral oxygen vacancies was 0.8 eV off."}}, "run_times": {"this_property": ["Our DFT code, r²SCAN single point (12 atoms, 72 k-points): 6 s on 4 vCPUs (Intel Xeon Platinum 8375C).", "Our DFT code, HSE06 single point with band energies (12 atoms, 45 k-points, bands at 3 k-points): 20 s on 16 vCPUs (AMD EPYC).", "Our DFT code, r²SCAN single point with band energies (12 atoms, 192 k-points, bands at 4 k-points): 6 s on 4 vCPUs (AMD EPYC).", "Our DFT code, r²SCAN DFPT Γ-point phonons, permittivity and Born charges with their ground state (12 atoms, 72 k-points, further k-points of its own for the field's response): 12 s on 16 vCPUs (Intel Xeon).", "pydefect, finite-size charge corrections, 10 runs: 2 to 4 s each on 4 vCPUs (AMD EPYC), summing to 32 s.", "Its runs, timed or not, include those on the perfect crystal, and any on an element, but not those behind its hull of competing phases."]}}